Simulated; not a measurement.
{"formula": "Hf2SnC", "space_group": "P6_3/mmc", "property": "relaxed structure and ground state", "method": {"name": "rev-vdW-DF2", "program": "VASP 6.6.1", "in_general": "The crystal is relaxed with density functional theory in VASP, a plane-wave PAW code, using rev-vdW-DF2, a nonlocal van der Waals functional, with spin. DFT starts from a learned potential's guess (PET-MAD or PET-OMat) where that lies near the starting structure, and from the starting structure too where the guess goes far. A few collinear magnetic orders are tried wherever a moment survives, and the relaxation keeps the starting symmetry unless such an order lowers it. All this is at 0 K, for perfectly ordered crystals, without zero-point energy, spin–orbit coupling or a Hubbard U. VASP gives the energies, forces and stresses, and our own optimiser moves the atoms and the cell, with the stress corrected for the finite cutoff."}, "structure": {"cell": {"a": 3.331, "c": 14.362}, "sites": [["Hf", "4f", "1/3", "2/3", 0.5852], ["Sn", "2c", "1/3", "2/3", 0.25], ["C", "2a", 0, 0, 0]], "relaxed_in": "rev-vdW-DF2", "starting_structure": "a calculated one from the Materials Project", "before_relaxation": {"space_group": "P6_3/mmc", "cell": {"a": 3.327, "c": 14.416}, "sites": [["Hf", "4f", "1/3", "2/3", 0.5844], ["Sn", "2c", "1/3", "2/3", 0.25], ["C", "2a", 0, 0, 0]]}}, "values": {"volume_Å3_per_atom": 17.25, "density_g_per_cm3": 11.73, "formation_energy_eV_per_atom": -0.813, "band_gap_eV": 0.0, "magnetic_order": "none"}, "notes_on_the_results": {"notes": ["Relaxed Hf₂SnC: space group P6_3/mmc, 8 atoms in the primitive cell, 17.25 Å³ per atom, 11.73 g/cm³", "Neighbours: Hf has 3 C at 2.28 Å, 3 Sn at 3.05 Å and 9 Hf (3 at 3.11 and 6 at 3.33 Å). Sn has 6 Hf at 3.05 Å and 6 Sn at 3.33 Å [anticuboctahedron]. C has 6 Hf at 2.28 Å [CHf₆ octahedron, angles 86 to 94°].", "Formation energy: −0.813 eV per atom, from hcp Hf (space group P6_3/mmc), grey Sn (space group Fd-3m) and graphite (space group P6_3/mmc).", "Magnetism: no moments. No lower state came from starting with parallel spins.", "Band gap (rev-vdW-DF2): none, so it is a metal. The density of states at the Fermi level, averaged over about 0.1 eV, is 0.37 per eV per atom."]}, "run_times": {"this_calculation": ["VASP, rev-vdW-DF2 single point, 4 runs (8 atoms): from 37 s (300 k-points, light settings) to 78 s (432 k-points) on 16 vCPUs, summing to 4.0 min.", "The learned potential PET-OMat, finite-difference Hessian to precondition DFT's relaxation, 2 runs (8 atoms): 9 to 14 s each on 4 vCPUs (AMD EPYC).", "VASP, rev-vdW-DF2 relaxation, 2 runs (8 atoms): 1.9 min (162 k-points, 3 steps) and 2.5 min (432 k-points, 4 steps) on 16 vCPUs (AMD EPYC).", "VASP, rev-vdW-DF2 single point with band energies (8 atoms, 432 k-points, bands at 96 k-points): 82 s on 16 vCPUs (AMD EPYC).", "Together these used 2.6 vCPU-hours."]}}